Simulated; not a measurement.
{"material": "Ba on AlGaN₂(000-1)", "family": "contacts to nitride semiconductors", "design": {"semiconductor": "AlGaN2", "face": "(000-1)", "contact": "Ba"}, "name": "Ba on AlGaN₂(000-1)", "semiconductor": "AlGaN2", "semiconductor_face": "(000-1)", "contact": "Ba", "contact_structure": "bcc", "contact_space_group": "Im-3m", "spin": "none, so any magnetic order is left out", "terminating_element": null, "segregated_element": null, "method": "Periodic cells of alternating semiconductor and contact, each with two interfaces and its own orientation of the contact, which takes the strain. The learned potential PET-MAD chose each cell's endings and arrangement. Our DFT code then relaxed all but the semiconductor's middle in r²SCAN (PAW, 480 eV). A barrier joins r²SCAN's Fermi level to the bulk's HSE06 band edges through the electrostatic potential in that middle, with spin–orbit coupling in the valence edge. It is the named face's, and the interface energy is the mean of that face's and the opposite one's. The interface energy is against the bulk semiconductor and the strained contact, whose strain energy is the learned potential's, at the chemical potentials given, which are in the middle of any range that is left free, and against the pure element for any added atoms. That with no reservoir has each cell at the potentials that favour it least, of those that the two crystals allow with the difference between the two mixed elements held as given. A relaxation has settled once its forces are under 0.12 eV/Å and the next step promises under 0.03 eV, or once they are under 0.35 eV/Å and two steps have gained under 0.03 eV.", "check_against_measurements": {"summary": "This method failed its comparison with measurements on such contacts. Against published electron barriers of 13 contacts on GaN and AlN, it was 1.16 eV off (root mean square), though studies of n-type and p-type layers differ by more than that among themselves. Within one study, the difference between two contacts was 1.00 eV off, which is worse than the 0.42 eV of predicting none. AlGaN₂, BN, most compounds and interface energies are unchecked. That comparison came before the search was made to favour stoichiometric faces, and a rerun of most of its cases was still worse than predicting none. The calculated gaps of GaN and AlN are 3.15 and 5.61 eV, against a measured 3.43 (Liu et al., MRS Proceedings) and 6.02 (Physical Review B 82, 075208, 2010). So these values are this method's, and aren't known to be a real contact's.", "properties": {}}, "notes": ["across this face the ordered alloy is a stack of pure planes, and each face is tried with only three of its four endings, so which parent compound's layer the contact meets, and a surplus of up to a plane, needn't be a preference", "on this polar face the barrier is rough, as the potential's slope in the semiconductor's middle is followed in a straight line to the face", "every interface is clean and at 0 K; the search lets the outer 3 to 4 Å of each crystal mix, which for a reactive metal can take up most or all of the contact, as that may be only 11 Å thick", "the search is short and can miss the lowest arrangement, and the barriers have no image lowering or band bending", "the k-mesh is shifted to leave out the zone's centre, so states at a band's very edge aren't sampled; a negative barrier means that the Fermi level lies in the band, and its size is rough", "VASP supplied the band edges' small steps from the k-mesh to the true extrema, and the spin–orbit shift", "the two mixed elements' chemical potentials differ as the energies of formation of AlN and GaN do, or as nearly as the contact allows", "in choosing the cells, any more or less N than a stoichiometric face has was priced at whichever end of the semiconductor's range of chemical potentials favours it least", "AlGaN₂ is an ordered crystal, which stands for the alloy with equal parts", "the search could add or remove outer atoms, so the element that meets the contact needn't be the one that usually ends this face"], "caution": "Some of these results are doubtful; see the notes after them.", "electron_barrier_eV": 2.35, "hole_barrier_eV": 1.84, "hse06_band_gap_eV": 4.18, "interface_energy_J_per_m2": 0.56, "interface_energy_with_no_reservoir_J_per_m2": 0.77, "values_are": "means over the cells", "cells_without_a_result": 0, "barrier_standard_error_eV": 0.22, "barrier_standard_error_is": "from these cells' scatter", "chemical_potentials_against_the_elements_eV": {"Al": -2.6, "Ga": -0.65, "N": -0.65, "Ba": 0.0}, "cells": [{"contact_face": "(211)", "contact_strains_percent": [0.6, -5.2], "area_angstrom2": 60.0, "formula": "Al28Ba15Ga28N59", "electron_barrier_eV": 2.13, "hole_barrier_eV": 2.05, "interface_energy_J_per_m2": 0.5, "rough_electron_barrier_at_the_opposite_face_eV": 0.43, "k_mesh": [4, 4, 1], "largest_force_eV_per_angstrom": 0.237, "relaxation_settled": true, "thickest_mixed_layer_angstrom": 2.4, "contact_atoms": 15, "contact_atoms_over_3.6_angstrom_from_the_semiconductors": 3, "structure_from_the_learned_potential": {"lattice_angstrom": [[6.291, 5.448, 0.0], [-7.864, 2.724, 0.0], [2.68, 0.177, 34.797]], "species": ["N", "Ba", "N", "Ba", "Ba", "N", "Ba", "Ga", "N", "N", "N", "N", "N", "N", "N", "Ga", "Ga", "Ga", "Ga", "Ga", "Ga", "Al", "Al", "Al", "Al", "Al", "Al", "Al", "N", "N", "N", "N", "N", "N", "N", "Ga", "Ga", "Ga", "Ga", "Ga", "Ga", "Ga", "N", "N", "N", "N", "N", "N", "N", "Al", "Al", "Al", "Al", "Al", "Al", "Al", "N", "N", "N", "N", "N", "N", "N", "Ga", "Ga", "Ga", "Ga", "Ga", "Ga", "Ga", "N", "N", "N", "N", "N", "N", "N", "Al", "Al", "Al", "Al", "Al", "Al", "Al", "N", "N", "N", "N", "N", "N", "N", "Ga", "Ga", "Ga", "Ga", "Ga", "Ga", "Ga", "N", "N", "N", "N", "N", "N", "N", "Al", "Al", "Al", "Al", "Al", "Al", "Al", "N", "N", "N", "N", "N", "N", "N", "Ba", "Ba", "Ba", "Ba", "Ba", "Ba", "Ba", "Ba", "Ba", "Ba", "Ba"], "cartesian_positions_angstrom": [[-2.594, 5.081, -13.305], [-3.045, 7.307, -11.49], [1.315, 3.726, -12.646], [1.001, 5.774, -10.739], [-2.322, 3.991, -10.725], [-1.353, 6.275, -10.027], [1.288, 2.042, -10.695], [-1.54, 6.373, -8.144], [-0.035, 5.44, -7.27], [1.59, 2.754, -7.304], [-1.531, 2.702, -7.28], [-3.13, 5.506, -7.33], [-4.72, 2.717, -7.255], [-1.638, 8.145, -7.329], [3.207, 5.406, -7.317], [3.159, 3.607, -8.29], [0.004, 3.641, -8.194], [1.594, 6.291, -7.434], [-1.614, 0.95, -8.301], [-3.101, 3.658, -7.44], [-6.348, 3.641, -7.472], [-4.72, 2.722, -5.272], [-3.146, 5.506, -5.401], [-1.514, 2.688, -5.384], [-0.055, 5.414, -5.37], [-0.052, -0.028, -5.402], [1.582, 2.785, -5.397], [3.205, 5.415, -5.399], [-6.312, 3.64, -4.882], [3.153, 3.632, -4.808], [-3.129, 3.641, -4.883], [-1.581, 6.36, -4.81], [-1.569, 0.899, -4.805], [0.005, 3.627, -4.802], [1.576, 6.333, -4.88], [-6.291, 3.632, -2.846], [3.145, 3.632, -2.846], [-3.145, 3.632, -2.846], [-1.573, 6.356, -2.846], [-1.573, 0.908, -2.846], [0.0, 3.632, -2.846], [1.573, 6.356, -2.846], [-4.718, 2.724, -2.178], [-3.145, 5.448, -2.178], [-1.573, 2.724, -2.178], [0.0, 5.448, -2.178], [0.0, 0.0, -2.178], [1.573, 2.724, -2.178], [3.145, 5.448, -2.178], [-4.718, 2.724, -0.286], [-3.145, 5.448, -0.286], [-1.573, 2.724, -0.286], [0.0, 5.448, -0.286], [0.0, 0.0, -0.286], [1.573, 2.724, -0.286], [3.145, 5.448, -0.286], [-6.291, 3.632, 0.286], [3.145, 3.632, 0.286], [-3.145, 3.632, 0.286], [-1.573, 6.356, 0.286], [-1.573, 0.908, 0.286], [0.0, 3.632, 0.286], [1.573, 6.356, 0.286], [-6.291, 3.632, 2.252], [3.145, 3.632, 2.252], [-3.145, 3.632, 2.252], [-1.573, 6.356, 2.252], [-1.573, 0.908, 2.252], [0.0, 3.632, 2.252], [1.573, 6.356, 2.252], [-4.718, 2.724, 2.919], [-3.145, 5.448, 2.919], [-1.573, 2.724, 2.919], [0.0, 5.448, 2.919], [0.0, 0.0, 2.919], [1.573, 2.724, 2.919], [3.145, 5.448, 2.919], [-4.716, 2.723, 4.81], [-3.143, 5.449, 4.815], [-1.568, 2.724, 4.811], [-0.0, 5.446, 4.81], [0.001, -0.001, 4.816], [1.574, 2.727, 4.81], [3.15, 5.447, 4.816], [-6.288, 3.635, 5.382], [3.143, 3.629, 5.394], [-3.143, 3.629, 5.383], [-1.569, 6.352, 5.393], [-1.57, 0.912, 5.393], [0.002, 3.631, 5.399], [1.57, 6.353, 5.382], [-3.133, 3.635, 7.333], [-6.296, 3.64, 7.334], [1.571, 6.346, 7.334], [0.001, 3.633, 7.361], [-1.565, 6.346, 7.357], [3.132, 3.634, 7.358], [-1.564, 0.92, 7.358], [-4.716, 2.724, 7.976], [3.146, 5.459, 7.997], [-3.154, 5.444, 7.995], [-1.562, 8.168, 7.996], [-1.572, 2.741, 8.045], [1.559, 2.716, 8.044], [0.014, 5.441, 8.044], [-4.715, 2.725, 9.829], [3.186, 5.49, 9.877], [-3.2, 5.464, 9.875], [-1.554, 8.121, 9.878], [-1.593, 2.749, 9.944], [1.561, 2.692, 9.944], [0.042, 5.458, 9.943], [-1.543, 0.912, 10.482], [3.129, 3.656, 10.49], [-1.584, 6.331, 10.485], [-6.288, 3.599, 10.576], [1.608, 6.374, 10.584], [-3.174, 3.654, 10.584], [0.0, 3.634, 10.697], [2.177, 4.435, 12.622], [-0.365, 1.345, 12.624], [-1.765, 5.045, 12.592], [-4.728, 2.725, 12.688], [4.842, 4.426, 16.654], [-2.36, 3.065, 16.736], [1.595, 1.962, 16.766], [0.753, 6.538, 19.429], [4.826, 5.675, 20.5], [-2.249, 4.621, 20.837], [1.841, 3.333, 20.813]]}, "structure_relaxed_in_r2scan": {"lattice_angstrom": [[6.291, 5.448, 0.0], [-7.864, 2.724, 0.0], [2.538, -0.115, 35.241]], "species": ["N", "Ba", "N", "Ba", "Ba", "N", "Ba", "Ga", "N", "N", "N", "N", "N", "N", "N", "Ga", "Ga", "Ga", "Ga", "Ga", "Ga", "Al", "Al", "Al", "Al", "Al", "Al", "Al", "N", "N", "N", "N", "N", "N", "N", "Ga", "Ga", "Ga", "Ga", "Ga", "Ga", "Ga", "N", "N", "N", "N", "N", "N", "N", "Al", "Al", "Al", "Al", "Al", "Al", "Al", "N", "N", "N", "N", "N", "N", "N", "Ga", "Ga", "Ga", "Ga", "Ga", "Ga", "Ga", "N", "N", "N", "N", "N", "N", "N", "Al", "Al", "Al", "Al", "Al", "Al", "Al", "N", "N", "N", "N", "N", "N", "N", "Ga", "Ga", "Ga", "Ga", "Ga", "Ga", "Ga", "N", "N", "N", "N", "N", "N", "N", "Al", "Al", "Al", "Al", "Al", "Al", "Al", "N", "N", "N", "N", "N", "N", "N", "Ba", "Ba", "Ba", "Ba", "Ba", "Ba", "Ba", "Ba", "Ba", "Ba", "Ba"], "cartesian_positions_angstrom": [[-2.455, 5.021, -13.117], [-3.338, 7.255, -11.33], [1.441, 3.628, -12.871], [0.675, 5.753, -10.994], [-2.451, 3.902, -10.715], [-1.508, 6.292, -10.005], [1.106, 1.914, -10.923], [-1.566, 6.376, -8.138], [-0.023, 5.443, -7.298], [1.574, 2.75, -7.286], [-1.531, 2.72, -7.272], [-3.146, 5.505, -7.295], [-4.714, 2.711, -7.244], [-1.617, 8.155, -7.308], [3.216, 5.406, -7.309], [3.119, 3.597, -8.276], [0.009, 3.632, -8.238], [1.611, 6.286, -7.54], [-1.573, 0.969, -8.293], [-3.102, 3.664, -7.465], [-6.331, 3.643, -7.555], [-4.723, 2.716, -5.283], [-3.149, 5.503, -5.394], [-1.516, 2.694, -5.389], [-0.041, 5.422, -5.4], [-0.036, -0.02, -5.406], [1.579, 2.774, -5.398], [3.199, 5.422, -5.409], [-6.303, 3.641, -4.844], [3.15, 3.637, -4.797], [-3.131, 3.639, -4.853], [-1.575, 6.359, -4.804], [-1.564, 0.902, -4.798], [0.007, 3.634, -4.795], [1.578, 6.334, -4.848], [-6.291, 3.632, -2.846], [3.145, 3.632, -2.846], [-3.145, 3.632, -2.846], [-1.573, 6.356, -2.846], [-1.573, 0.908, -2.846], [0.0, 3.632, -2.846], [1.573, 6.356, -2.846], [-4.718, 2.724, -2.178], [-3.145, 5.448, -2.178], [-1.573, 2.724, -2.178], [0.0, 5.448, -2.178], [0.0, 0.0, -2.178], [1.573, 2.724, -2.178], [3.145, 5.448, -2.178], [-4.718, 2.724, -0.286], [-3.145, 5.448, -0.286], [-1.573, 2.724, -0.286], [0.0, 5.448, -0.286], [0.0, 0.0, -0.286], [1.573, 2.724, -0.286], [3.145, 5.448, -0.286], [-6.291, 3.632, 0.286], [3.145, 3.632, 0.286], [-3.145, 3.632, 0.286], [-1.573, 6.356, 0.286], [-1.573, 0.908, 0.286], [0.0, 3.632, 0.286], [1.573, 6.356, 0.286], [-6.291, 3.632, 2.252], [3.145, 3.632, 2.252], [-3.145, 3.632, 2.252], [-1.573, 6.356, 2.252], [-1.573, 0.908, 2.252], [0.0, 3.632, 2.252], [1.573, 6.356, 2.252], [-4.718, 2.724, 2.919], [-3.145, 5.448, 2.919], [-1.573, 2.724, 2.919], [0.0, 5.448, 2.919], [0.0, 0.0, 2.919], [1.573, 2.724, 2.919], [3.145, 5.448, 2.919], [-4.719, 2.726, 4.814], [-3.146, 5.451, 4.819], [-1.57, 2.725, 4.813], [-0.003, 5.448, 4.814], [-0.001, 0.001, 4.818], [1.571, 2.729, 4.813], [3.146, 5.45, 4.818], [-6.292, 3.638, 5.372], [3.14, 3.634, 5.382], [-3.143, 3.632, 5.37], [-1.571, 6.356, 5.383], [-1.572, 0.914, 5.383], [-0.001, 3.634, 5.386], [1.569, 6.356, 5.372], [-3.135, 3.638, 7.328], [-6.301, 3.644, 7.331], [1.568, 6.349, 7.332], [-0.002, 3.636, 7.356], [-1.567, 6.351, 7.355], [3.129, 3.638, 7.353], [-1.566, 0.923, 7.355], [-4.719, 2.729, 7.952], [3.146, 5.462, 7.98], [-3.156, 5.448, 7.972], [-1.566, 8.172, 7.984], [-1.574, 2.743, 8.023], [1.559, 2.721, 8.024], [0.01, 5.444, 8.023], [-4.714, 2.735, 9.809], [3.182, 5.493, 9.871], [-3.201, 5.469, 9.857], [-1.562, 8.132, 9.88], [-1.594, 2.756, 9.934], [1.558, 2.696, 9.932], [0.023, 5.46, 9.932], [-1.55, 0.922, 10.467], [3.127, 3.658, 10.462], [-1.587, 6.338, 10.456], [-6.29, 3.603, 10.546], [1.598, 6.38, 10.539], [-3.178, 3.658, 10.537], [-0.001, 3.64, 10.653], [2.096, 4.465, 12.588], [-0.405, 1.384, 12.652], [-1.89, 5.076, 12.602], [-4.811, 2.668, 12.668], [6.352, 4.078, 16.637], [-3.174, 2.318, 16.789], [1.567, 3.4, 16.816], [0.914, 6.67, 20.565], [4.781, 5.352, 20.779], [-2.199, 4.397, 21.097], [1.73, 3.071, 21.112]]}}, {"contact_face": "(211)", "contact_strains_percent": [0.6, -5.2], "area_angstrom2": 60.0, "formula": "Al28Ba16Ga29N59", "electron_barrier_eV": 2.57, "hole_barrier_eV": 1.62, "interface_energy_J_per_m2": 0.62, "rough_electron_barrier_at_the_opposite_face_eV": 0.7, "k_mesh": [4, 4, 1], "largest_force_eV_per_angstrom": 0.348, "relaxation_settled": true, "thickest_mixed_layer_angstrom": 3.5, "contact_atoms": 16, "contact_atoms_over_3.6_angstrom_from_the_semiconductors": 4, "structure_from_the_learned_potential": {"lattice_angstrom": [[6.291, 5.448, 0.0], [-7.864, 2.724, 0.0], [4.685, 3.227, 35.572]], "species": ["Ba", "N", "Ga", "Ba", "Ba", "N", "N", "Ba", "Ga", "Ga", "N", "N", "N", "N", "N", "N", "N", "Ga", "Ga", "Ga", "Ga", "Ga", "Al", "Al", "Al", "Al", "Al", "Al", "Al", "N", "N", "N", "N", "N", "N", "N", "Ga", "Ga", "Ga", "Ga", "Ga", "Ga", "Ga", "N", "N", "N", "N", "N", "N", "N", "Al", "Al", "Al", "Al", "Al", "Al", "Al", "N", "N", "N", "N", "N", "N", "N", "Ga", "Ga", "Ga", "Ga", "Ga", "Ga", "Ga", "N", "N", "N", "N", "N", "N", "N", "Al", "Al", "Al", "Al", "Al", "Al", "Al", "N", "N", "N", "N", "N", "N", "N", "Ga", "Ga", "Ga", "Ga", "Ga", "Ga", "Ga", "N", "N", "N", "N", "N", "N", "N", "Al", "Al", "Al", "Al", "Al", "Al", "Al", "N", "N", "N", "N", "N", "N", "N", "Ba", "Ba", "Ba", "Ba", "Ba", "Ba", "Ba", "Ba", "Ba", "Ba", "Ba", "Ba"], "cartesian_positions_angstrom": [[4.124, 5.5, -14.117], [-2.279, 5.675, -13.42], [-1.46, 2.386, -10.325], [1.856, 2.132, -10.826], [-2.146, 6.155, -10.638], [-3.22, 3.454, -10.062], [-0.064, 3.827, -10.105], [2.009, 6.105, -10.154], [-3.161, 3.608, -8.113], [0.021, 3.63, -8.131], [1.568, 2.7, -7.41], [-3.182, 5.405, -7.318], [3.196, 5.449, -7.289], [-1.567, 2.796, -7.316], [-1.614, 8.21, -7.224], [-4.709, 2.79, -7.23], [0.014, 5.418, -7.261], [3.152, 3.641, -8.217], [-1.538, 0.977, -8.093], [-6.323, 3.476, -8.148], [-1.597, 6.366, -7.356], [1.603, 6.39, -7.179], [-4.714, 2.819, -5.332], [-3.204, 5.405, -5.384], [-1.571, 2.731, -5.431], [-0.023, 5.37, -5.297], [0.002, 0.071, -5.34], [1.57, 2.723, -5.493], [3.244, 5.396, -5.37], [-6.29, 3.661, -4.808], [3.135, 3.614, -4.829], [-3.125, 3.631, -4.798], [-1.592, 6.357, -4.891], [-1.57, 0.928, -4.796], [0.006, 3.591, -4.818], [1.587, 6.348, -4.925], [-6.291, 3.632, -2.846], [3.145, 3.632, -2.846], [-3.145, 3.632, -2.846], [-1.573, 6.356, -2.846], [-1.573, 0.908, -2.846], [0.0, 3.632, -2.846], [1.573, 6.356, -2.846], [-4.718, 2.724, -2.178], [-3.145, 5.448, -2.178], [-1.573, 2.724, -2.178], [0.0, 5.448, -2.178], [0.0, 0.0, -2.178], [1.573, 2.724, -2.178], [3.145, 5.448, -2.178], [-4.718, 2.724, -0.286], [-3.145, 5.448, -0.286], [-1.573, 2.724, -0.286], [0.0, 5.448, -0.286], [0.0, 0.0, -0.286], [1.573, 2.724, -0.286], [3.145, 5.448, -0.286], [-6.291, 3.632, 0.286], [3.145, 3.632, 0.286], [-3.145, 3.632, 0.286], [-1.573, 6.356, 0.286], [-1.573, 0.908, 0.286], [0.0, 3.632, 0.286], [1.573, 6.356, 0.286], [-6.291, 3.632, 2.252], [3.145, 3.632, 2.252], [-3.145, 3.632, 2.252], [-1.573, 6.356, 2.252], [-1.573, 0.908, 2.252], [0.0, 3.632, 2.252], [1.573, 6.356, 2.252], [-4.718, 2.724, 2.919], [-3.145, 5.448, 2.919], [-1.573, 2.724, 2.919], [0.0, 5.448, 2.919], [0.0, 0.0, 2.919], [1.573, 2.724, 2.919], [3.145, 5.448, 2.919], [-4.72, 2.727, 4.816], [-3.147, 5.455, 4.812], [-1.575, 2.726, 4.811], [-0.001, 5.451, 4.816], [-0.001, 0.003, 4.816], [1.575, 2.725, 4.811], [3.14, 5.452, 4.81], [-6.293, 3.637, 5.395], [3.142, 3.638, 5.398], [-3.146, 3.638, 5.383], [-1.577, 6.358, 5.394], [-1.58, 0.908, 5.384], [0.0, 3.63, 5.382], [1.571, 6.357, 5.396], [-1.578, 0.903, 7.334], [-3.153, 3.642, 7.332], [0.009, 3.639, 7.334], [3.145, 3.634, 7.359], [-1.59, 6.361, 7.358], [1.578, 6.346, 7.358], [-6.285, 3.647, 7.359], [-1.573, 2.728, 7.979], [-0.003, 0.015, 7.999], [-0.012, 5.448, 7.997], [-4.71, 2.72, 7.997], [3.158, 5.441, 8.044], [1.571, 2.745, 8.044], [-3.162, 5.441, 8.046], [-1.572, 2.729, 9.832], [-0.054, 5.466, 9.878], [0.038, 0.045, 9.881], [-4.701, 2.674, 9.878], [1.552, 2.753, 9.942], [-3.155, 5.416, 9.942], [3.185, 5.458, 9.942], [-1.591, 6.382, 10.491], [-6.263, 3.64, 10.485], [1.564, 6.331, 10.488], [-1.542, 0.928, 10.588], [-0.027, 3.655, 10.587], [-3.145, 3.6, 10.58], [3.147, 3.635, 10.696], [-2.566, 7.15, 12.615], [1.38, 5.052, 12.599], [-5.072, 4.084, 12.615], [-1.541, 2.711, 12.696], [0.009, 7.174, 16.451], [-3.191, 4.538, 16.691], [0.789, 3.11, 16.936], [4.037, 5.877, 18.291], [-5.598, 2.69, 20.33], [-2.093, 4.808, 20.731], [1.181, 6.427, 23.071], [-1.783, 1.818, 22.573]]}, "structure_relaxed_in_r2scan": {"lattice_angstrom": [[6.291, 5.448, 0.0], [-7.864, 2.724, 0.0], [4.381, 3.317, 35.903]], "species": ["Ba", "N", "Ga", "Ba", "Ba", "N", "N", "Ba", "Ga", "Ga", "N", "N", "N", "N", "N", "N", "N", "Ga", "Ga", "Ga", "Ga", "Ga", "Al", "Al", "Al", "Al", "Al", "Al", "Al", "N", "N", "N", "N", "N", "N", "N", "Ga", "Ga", "Ga", "Ga", "Ga", "Ga", "Ga", "N", "N", "N", "N", "N", "N", "N", "Al", "Al", "Al", "Al", "Al", "Al", "Al", "N", "N", "N", "N", "N", "N", "N", "Ga", "Ga", "Ga", "Ga", "Ga", "Ga", "Ga", "N", "N", "N", "N", "N", "N", "N", "Al", "Al", "Al", "Al", "Al", "Al", "Al", "N", "N", "N", "N", "N", "N", "N", "Ga", "Ga", "Ga", "Ga", "Ga", "Ga", "Ga", "N", "N", "N", "N", "N", "N", "N", "Al", "Al", "Al", "Al", "Al", "Al", "Al", "N", "N", "N", "N", "N", "N", "N", "Ba", "Ba", "Ba", "Ba", "Ba", "Ba", "Ba", "Ba", "Ba", "Ba", "Ba", "Ba"], "cartesian_positions_angstrom": [[4.551, 5.036, -13.824], [-2.201, 5.338, -13.853], [-1.501, 2.456, -10.51], [1.645, 2.208, -10.859], [-1.866, 5.788, -10.627], [-3.218, 3.444, -10.091], [-0.113, 3.866, -10.002], [2.169, 6.07, -10.376], [-3.16, 3.591, -8.148], [-0.001, 3.618, -8.091], [1.574, 2.705, -7.384], [-3.172, 5.406, -7.332], [3.185, 5.451, -7.289], [-1.584, 2.77, -7.308], [-1.635, 8.229, -7.21], [-4.703, 2.789, -7.22], [-0.006, 5.426, -7.228], [3.156, 3.644, -8.25], [-1.554, 0.976, -8.159], [-6.324, 3.501, -8.15], [-1.602, 6.396, -7.4], [1.59, 6.393, -7.342], [-4.719, 2.794, -5.343], [-3.206, 5.412, -5.407], [-1.586, 2.733, -5.443], [-0.011, 5.393, -5.303], [-0.01, 0.076, -5.342], [1.569, 2.727, -5.495], [3.21, 5.417, -5.389], [-6.293, 3.66, -4.793], [3.133, 3.622, -4.818], [-3.14, 3.639, -4.788], [-1.594, 6.361, -4.854], [-1.583, 0.933, -4.784], [0.0, 3.604, -4.807], [1.579, 6.356, -4.853], [-6.291, 3.632, -2.846], [3.145, 3.632, -2.846], [-3.145, 3.632, -2.846], [-1.573, 6.356, -2.846], [-1.573, 0.908, -2.846], [0.0, 3.632, -2.846], [1.573, 6.356, -2.846], [-4.718, 2.724, -2.178], [-3.145, 5.448, -2.178], [-1.573, 2.724, -2.178], [0.0, 5.448, -2.178], [0.0, 0.0, -2.178], [1.573, 2.724, -2.178], [3.145, 5.448, -2.178], [-4.718, 2.724, -0.286], [-3.145, 5.448, -0.286], [-1.573, 2.724, -0.286], [0.0, 5.448, -0.286], [0.0, 0.0, -0.286], [1.573, 2.724, -0.286], [3.145, 5.448, -0.286], [-6.291, 3.632, 0.286], [3.145, 3.632, 0.286], [-3.145, 3.632, 0.286], [-1.573, 6.356, 0.286], [-1.573, 0.908, 0.286], [0.0, 3.632, 0.286], [1.573, 6.356, 0.286], [-6.291, 3.632, 2.252], [3.145, 3.632, 2.252], [-3.145, 3.632, 2.252], [-1.573, 6.356, 2.252], [-1.573, 0.908, 2.252], [0.0, 3.632, 2.252], [1.573, 6.356, 2.252], [-4.718, 2.724, 2.919], [-3.145, 5.448, 2.919], [-1.573, 2.724, 2.919], [0.0, 5.448, 2.919], [0.0, 0.0, 2.919], [1.573, 2.724, 2.919], [3.145, 5.448, 2.919], [-4.719, 2.722, 4.826], [-3.144, 5.451, 4.822], [-1.573, 2.724, 4.82], [-0.0, 5.449, 4.826], [0.001, 0.0, 4.827], [1.575, 2.723, 4.821], [3.143, 5.446, 4.82], [-6.289, 3.636, 5.383], [3.146, 3.632, 5.386], [-3.144, 3.635, 5.375], [-1.574, 6.356, 5.385], [-1.577, 0.908, 5.376], [0.002, 3.629, 5.376], [1.575, 6.351, 5.385], [-1.576, 0.907, 7.348], [-3.145, 3.634, 7.345], [0.004, 3.63, 7.348], [3.143, 3.632, 7.363], [-1.583, 6.358, 7.368], [1.577, 6.338, 7.364], [-6.283, 3.643, 7.365], [-1.571, 2.724, 7.989], [-0.001, 0.013, 7.978], [-0.009, 5.44, 7.985], [-4.709, 2.714, 7.974], [3.159, 5.44, 8.024], [1.572, 2.738, 8.023], [-3.159, 5.44, 8.013], [-1.578, 2.732, 9.883], [-0.049, 5.456, 9.892], [0.03, 0.038, 9.88], [-4.707, 2.661, 9.868], [1.548, 2.747, 9.943], [-3.154, 5.412, 9.924], [3.18, 5.454, 9.947], [-1.595, 6.377, 10.436], [-6.266, 3.633, 10.45], [1.564, 6.325, 10.466], [-1.543, 0.919, 10.559], [-0.02, 3.648, 10.566], [-3.159, 3.6, 10.543], [3.149, 3.626, 10.645], [-2.578, 7.108, 12.614], [1.385, 5.036, 12.644], [-4.976, 4.07, 12.562], [-1.447, 2.555, 12.874], [0.182, 7.041, 16.109], [-3.028, 4.414, 16.494], [0.91, 3.28, 17.751], [4.241, 5.795, 17.692], [-5.366, 2.595, 19.885], [-2.048, 4.944, 20.416], [0.727, 6.76, 23.185], [-1.994, 1.701, 22.116]]}}], "notes_on_the_results": {"notes": ["in all of its cells the two crystals have mixed, so the interface isn't abrupt: the barrier there is that of the mixed layer found, and not of the contact's own crystal and face, and the interface energy includes the heat of that reaction, as far as this thin cell and short search let it go", "the search could add or remove atoms at the chemical potentials given, as if from a reservoir, and the interface energy includes what that gained; had the two crystals been their only source, with pure elements left over or the alloy's proportions shifted, the same cells would give 0.77 J/m², or less if those elements reacted in turn"]}, "run_times": ["structure search with the learned potential PET-MAD, 3 runs (130 to 165 atoms): 616 to 781 s each on 16 vCPUs (AMD EPYC).", "r²SCAN relaxation in our DFT code, 2 runs (130 to 132 atoms): 295 to 428 s each on 16 vCPUs (Intel Xeon).", "r²SCAN single point in our DFT code (130 atoms): 353 s on 16 vCPUs (Intel Xeon).", "r²SCAN single point in our DFT code (132 atoms): 196 s on 16 vCPUs (Intel Xeon)."]}